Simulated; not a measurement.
{"formula": "Zr2SnN", "space_group": "R-3m", "property": "electric field gradients and quadrupole couplings", "method": {"name": "r²SCAN", "program": "dft", "known_error": "In our tests on 74 crystals, 83 quadrupole couplings of various elements lay typically 10% from the measured ones, and within 25% four times in five, though small ones can be far off."}, "notes": ["The gradients are for atoms at rest. Vzz is the tensor's principal value of largest size. A coupling is the size of eQVzz/h, for the isotope's tabulated quadrupole moment Q (Stone, IAEA, INDC(NDS)-0833, 2021).", "Spin–orbit coupling is left out, which can move the gradients at and beside Sn. In our tests it moved some heavy elements' by next to nothing, and Bi's in Bi₂Se₃ by over half."], "caution": "Some of these results are doubtful; see the notes after them.", "values": {"sites": {"Zr": {"Vzz_1e21_V_per_m2": 1.15, "asymmetry": 0.0, "isotope": "91Zr", "quadrupole_coupling_size_MHz": 4.9, "highest_NQR_line_MHz": 1.47}, "Sn": {"Vzz_1e21_V_per_m2": -29.6, "asymmetry": 0.0}, "N": {"Vzz_1e21_V_per_m2": 0.22, "asymmetry": 0.0, "Vzz_axis": "along c", "isotope": "14N", "quadrupole_coupling_size_MHz": 0.111, "highest_NQR_line_MHz": 0.083}}}, "structure": {"cell": {"a": 3.31, "c": 22.085}, "sites": [["Zr", "6c", 0, 0, 0.2226], ["Sn", "3a", 0, 0, 0], ["N", "3b", 0, 0, 0.5]], "relaxed_in": "r²SCAN", "starting_structure": "a calculated one from the Alexandria database"}, "ground_state": {"method": "r²SCAN", "program": "dft", "energy_above_hull_meV_per_atom": 116, "magnetic_order": "none"}, "notes_on_the_results": {"notes": ["By Löwdin's projections, N's p orbital along the axis of Vzz holds 1.39 electrons, and the two across it 1.38 each on average. These counts move charge from anions to cations, so they compare only between sites with like neighbours, and to about 0.03 electron. In our tests an imbalance of under 0.2 electron followed the gradient poorly.", "At Zr and Sn, a coarser mesh of k-points may change the gradient by up to a quarter, or by 0.04 × 10²¹ V/m² where it is small."]}, "run_times": {"this_property": ["r²SCAN single point with electric field gradients (4 atoms, 15,125 k-points): 33 s on 16 vCPUs (Intel Xeon).", "r²SCAN single point with electric field gradients (4 atoms, 6,250 k-points): 42 s on 4 vCPUs (Intel Xeon).", "r²SCAN single point (4 atoms, 3,200 k-points): 32 s on 4 vCPUs (Intel Xeon).", "Together these used 14 vCPU-minutes."]}}